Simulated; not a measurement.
{"formula": "Ta4FeB", "space_group": "P4/mcc", "property": "magnetocrystalline anisotropy and orbital moments", "method": {"name": "r²SCAN with spin–orbit coupling, in the projected form, by second variation, summed by tetrahedra", "program": "dft", "known_error": "On 20 ferromagnetic metals in our tests, given their measured structures and orders, it had the measured easy direction for 16 and the anisotropy constant within a factor of two for 10, but another order can reverse its sign. r²SCAN has no unique form for spins that can tilt. On 60 random magnets with small cells, in the DFT code but with smearing, older PAW data and coarser k-meshes, the spin–orbit part in its multicollinear form, which we trust less, differed from the projected form's by a median of 21%, and had the other sign for 6. In the projected form, second variation came within 10% of self-consistent runs for 56 of the 58 of those that had both."}, "notes": ["With so heavy an element, second variation can be a third off a self-consistent result.", "The anisotropy is for 0 K, and includes the dipolar energy. We haven't tested the orbital moments against measurements.", "The remaining notes are on the crystal's structure and ground state.", "r²SCAN puts the magnetic metals Cr, Fe and Co too low in energy beside many of their compounds, so one that has been made can seem unstable, most of all where that element is among its competing phases.", "r²SCAN can give a metal moments that are too large, or that the real one lacks, and can choose the wrong order."], "structure": {"cell": {"a": 5.993, "c": 4.913}, "sites": [["Ta", "8m", 0.1744, 0.3491, 0], ["Fe", "2a", 0, 0, 0.25], ["B", "2c", 0.5, 0.5, 0.25]], "relaxed_in": "r²SCAN", "starting_structure": "a guess, made by putting other elements into a structure that a learned potential had relaxed, and scaling its cell"}, "values": {"anisotropy_constant_MJ_per_m3": -9.69, "anisotropy_energy_meV_per_magnetic_atom": -5.3, "easy_plane_at_right_angles_to": "c", "direction_is_clear_of_the_k_point_error": true, "orbital_moments_μB": {"spins along c": {"Ta": -0.013, "Fe": 0.095}, "spins along a": {"Ta": -0.001, "Fe": 0.038}}}, "ground_state": {"method": "r²SCAN", "program": "dft", "energy_above_hull_meV_per_atom": 86, "magnetic_order": "antiferromagnetic"}, "notes_on_the_results": {"notes": ["In the calculated order, spins are parallel out to 4.91 Å, and opposed in all of the Fe–Fe pairs at 5.99 Å and in all at 6.48 Å. The real crystal's pattern can be another.", "Spin–orbit coupling is added to the collinear state by second variation. In r²SCAN the spin moments within atomic spheres are Ta ±0.05, Fe ±1.89 μB.", "The spins lie in the plane at right angles to c. Along c they cost 5.34 meV per magnetic atom more, so K = −9.69 MJ/m³, to within about 0.15 from the k-points and how they are summed.", "In meV per magnetic atom, the energy along a less that along c is made of −5.24 from spin–orbit coupling in second variation with smearing, −0.13 from removing the smearing and +0.04 from the dipolar fields between the atoms (without a sample's shape). Half the change in each element's spin–orbit energy is Ta −4.20, Fe −0.98, B +0.00. That splits what two elements cause together equally between them, and would add up to the first part if second order were exact.", "Orbital moments are means over a site's atoms, projected on orthogonalised (Löwdin) atomic orbitals, in second variation, and positive where parallel to the atom's spin.", "The dipolar part is summed over the spin density of the run without spin–orbit coupling. It leaves out each atom's field on itself, taking an atom to be all the points that lie nearest to it.", "In its projected form, r²SCAN sees the spin density only along the direction that is being tested, so a tilt of the spins away from that direction has no exchange field.", "The finest k-mesh has 1,024 points. The directions' energies are summed on it by tetrahedra, which have no smearing but converge more slowly with the k-mesh. The density, the spin and orbital moments and the elements' shares have a Gaussian smearing of 0.1 eV. The PAW data and the cutoff, of 561 eV, are the defaults of the DFT code."]}, "run_times": {"this_property": ["r²SCAN single point (24 atoms, 128 k-points, spin-polarised): 92 s on 8 vCPUs (Intel Xeon).", "NumPy and SciPy, dipolar sum over the spin density: 15 s on 8 vCPUs (Intel Xeon).", "r²SCAN single point with force-theorem magnetic anisotropy, continued from the converged state (24 atoms, 128 k-points, 1,024-point k-mesh for the non-self-consistent bands, spin-polarised): 23 min on 8 vCPUs (Intel Xeon).", "Together these used 3.3 vCPU-hours."]}}